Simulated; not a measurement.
{"formula": "Ru2Be3", "space_group": "P4/mbm", "property": "optical response and colour of a metal", "method": {"name": "r²SCAN", "program": "dft", "known_error": "In our tests on 21 metals, its reflectance near 633 nm missed the measured one by 4 percentage points in the median, but by 19 to 28 in copper, TiN and AuAl₂, and in an earlier test by 38 in VN."}, "notes": ["The spectrum is that of independent particles, without local fields or spin–orbit coupling. The free electrons' damping isn't calculated, but taken as 0.1 eV. The transitions between bands are smeared by 0.1 eV, and their lifetimes, which would smooth peaks and dips, are left out.", "A reflectance is a flat surface's at normal incidence, and the colour is that of its mirror reflection in daylight. They and ε are means over polarisations. The film is free-standing and has that mean ε, and the sunlight is AM1.5G. The sphere is far smaller than the wavelength, and a value for a range is a mean over photon energy. The dip is the lowest clear local minimum from 390 to 750 nm, and its place is only rough."], "caution": "Some of these results are doubtful; see the notes after them.", "structure": {"cell": {"a": 5.67, "c": 3.089}, "sites": [["Ru", "4g", 0.1761, 0.6761, 0], ["Be", "2b", 0, 0, 0.5], ["Be", "4h", 0.3743, 0.8743, 0.5]], "relaxed_in": "r²SCAN", "starting_structure": "a calculated one from the Alexandria database"}, "values": {"unscreened_plasma_energy_of_free_electrons_eV": null, "polarisation_of_plasmon_and_onset": "none, as they are those of the mean ε", "lowest_plasmon_eV": null, "interband_onset_eV": null, "reflectance_percent": {"450 nm": 47, "550 nm": 50, "633 nm": 55, "650 nm": 55}, "permittivity_at_633_nm": {"ε1": 3.8, "ε2": 26}, "dip_in_reflectance": {"wavelength_nm": 500, "reflectance_percent": 44}, "interband_ε2": {"0.5 eV": 17, "0.75 eV": 23, "1 eV": 33, "1.25 eV": 36, "1.5 eV": 33, "2 eV": 25, "3 eV": 22, "5 eV": 6.9}, "colour_CIELAB": {"L*": 76, "a*": 5, "b*": 3, "C*": 6}, "sunlight_absorbed_by_an_opaque_piece_percent": 46, "daylight_through_a_10_nm_film_percent": 24, "width_of_hyperbolic_range_eV": 0.0, "absorption_of_a_small_sphere_in_water_um2_per_um3": {"400 to 700 nm": 11, "700 to 1350 nm": 3.2}, "mean_interband_ε2_from_800_to_2500_nm": 30}, "ground_state": {"method": "r²SCAN", "program": "dft", "energy_above_hull_meV_per_atom": 0, "magnetic_order": "none"}, "notes_on_the_results": {"notes": ["In this method it is a semimetal, whose few free carriers depend on how the Fermi level is smeared. Their plasma energy comes out about 1.5 eV (1.5 across c and 1.4 along c), which is too rough to count as a value, and the plasmon gets none either.", "Up to 8 eV, the mean ε₂ of the transitions between bands has local peaks of 36 at 1.2 eV, 23 at 3.1 eV and 10 at 6.2 eV. It is already over 1 at 0.3 eV, the lowest energy that is looked at, so no onset is given.", "At 633 nm, by axis, ε is 2.5 + 32i across c and 6.5 + 16i along c. Depending on the polarisation, it reflects 60% across c and 45% along c, a contrast of 14 points by the unrounded values.", "Between 0.5 and 5 eV, a small sphere of it in water absorbs with its most prominent peak at 4.96 eV, where its cross-section for each volume is 61 μm² per μm³ and ε is −2.2 + 7.9i for the polarisation that absorbs most. The sphere's plasmon needs ε₁ near −3.5 and a small ε₂.", "From 4.83 eV to 5.36 eV, ε₁ is negative for one polarisation and positive for another, and that is the widest of several such stretches. But to count as hyperbolic it has to be larger in size than ε₂ in both, and no such range is 0.05 eV wide. Within that stretch it comes nearest at 5.07 eV, where ε is 1.3 + 6.5i across c and −1.5 + 7.4i along c."]}, "run_times": {"this_property": ["r²SCAN single point with independent-particle optics (10 atoms, 576 k-points, 288-point k-mesh for the optics, 95 bands, k·p interpolation between the k-points): 84 s on 4 vCPUs (Intel Xeon)."]}}